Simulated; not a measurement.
{"formula": "BiMgF5", "space_group": "C2/c", "property": "spin–orbit splittings at the band edges", "method": {"name": "r²SCAN with spin–orbit coupling", "program": "dft", "known_error": "In our tests on 11 semiconductors with no atom heavier than tellurium, r²SCAN's split-off energies were typically 5% under the measured ones (in Carrier and Wei, arXiv:cond-mat/0403409), while its gaps are usually too narrow, and its spin splittings have had only one test against measurement (Sakano et al., arXiv:1205.3005)."}, "notes": ["The bands, and so the gap, were made self-consistent with spin–orbit coupling, with no atom moved.", "The crystal has an inversion, which with time reversal keeps every level twofold, so no band's spins are split.", "Coordinates of k are in the reciprocal axes of the conventional cell.", "The remaining notes are on the crystal's structure and ground state.", "Without spin–orbit coupling, the gap in r²SCAN of a compound of Pb, Bi or Po can be far wider than the real one, as it is in PbTe and Bi₂Te₃.", "With spin–orbit coupling a gap in r²SCAN is usually too narrow, so it needn't be nearer the real one than the gap without."], "caution": "The crystal's structure or ground state is in some doubt; see the notes after the results.", "structure": {"cell": {"a": 9.099, "b": 6.634, "c": 7.668, "beta": 114.81}, "sites": [["Bi", "4e", 0, 0.4455, 0.25], ["Mg", "4a", 0, 0, 0], ["F", "4e", 0, 0.0831, 0.25], ["F", "8f", 0.002, 0.3018, 0.9577], ["F", "8f", 0.2353, 0.006, 0.6182]], "relaxed_in": "r²SCAN", "starting_structure": "a calculated one from the Alexandria database"}, "values": {"r²SCAN_gap_without_the_coupling_eV": 5.57, "r²SCAN_gap_with_the_coupling_eV": 4.73, "valence_top_at": "Γ", "conduction_bottom_at": "zone-boundary point k = (0.5, 0.5, 0)", "valence_spin_splitting_meV": 0, "valence_spin_splitting_coefficient_α_eV_Å": 0, "conduction_spin_splitting_meV": 0, "conduction_spin_splitting_coefficient_α_eV_Å": 0}, "ground_state": {"method": "r²SCAN", "program": "dft", "energy_above_hull_meV_per_atom": 61, "magnetic_order": "none"}, "notes_on_the_results": {"notes": ["Without the coupling, neither edge is a threefold level that lies clear of the other bands, so no split-off energy is given.", "The remaining notes are on the crystal's structure and ground state.", "Learned potentials relaxed some other structures of this formula and put them higher, and DFT didn't calculate them, so one may still be lower."]}, "run_times": {"this_property": ["r²SCAN+SOC single point with band energies (14 atoms, 48 k-points, with a search for the band edges over many further k-points): 11 s on 16 vCPUs (AMD EPYC)."]}}